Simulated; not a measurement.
{"formula": "Zr2Tc", "space_group": "Cmcm", "property": "electric field gradients and quadrupole couplings", "method": {"name": "r²SCAN", "program": "dft", "known_error": "In our tests on 74 crystals, 83 quadrupole couplings of various elements lay typically 10% from the measured ones, and within 25% four times in five, though small ones can be far off."}, "notes": ["The gradients are for atoms at rest. Vzz is the tensor's principal value of largest size. A coupling is the size of eQVzz/h, for the isotope's tabulated quadrupole moment Q (Stone, IAEA, INDC(NDS)-0833, 2021). A site's number counts its element's sites in the structure's order."], "caution": "Some of these results are doubtful; see the notes after them.", "structure": {"cell": {"a": 3.344, "b": 14.447, "c": 4.871}, "sites": [["Zr", "4c", 0, 0.0749, 0.25], ["Zr", "4c", 0, 0.7744, 0.25], ["Tc", "4c", 0, 0.4214, 0.25]], "relaxed_in": "r²SCAN", "starting_structure": "a calculated one from the Open Quantum Materials Database"}, "values": {"sites": {"Zr1": {"Vzz_1e21_V_per_m2": -4.15, "asymmetry": 0.31, "isotope": "91Zr", "quadrupole_coupling_size_MHz": 17.7, "highest_NQR_line_MHz": 5.2}, "Zr2": {"Vzz_1e21_V_per_m2": 8.57, "asymmetry": 0.28, "isotope": "91Zr", "quadrupole_coupling_size_MHz": 36.5, "highest_NQR_line_MHz": 10.8}, "Tc": {"Vzz_1e21_V_per_m2": 5.32, "asymmetry": 0.56, "Vzz_axis": "along b", "isotope": "99Tc", "quadrupole_coupling_size_MHz": 16.6, "highest_NQR_line_MHz": 2.69}}}, "ground_state": {"method": "r²SCAN", "program": "dft", "energy_above_hull_meV_per_atom": 0, "magnetic_order": "none"}, "notes_on_the_results": {"notes": ["By Löwdin's projections, Tc's d orbitals hold 6.32 electrons, and dxy + dx²−y² − (dxz + dyz)/2 − dz² is −0.03, with z along the axis of Vzz. These counts move charge from anions to cations, so they compare only between sites with like neighbours, and to about 0.03 electron. A positive imbalance makes Vzz more positive, but uneven p orbitals, which aren't counted, often outweigh it.", "At Zr1 and Zr2, a coarser mesh of k-points may change the gradient by up to a quarter, or by 0.04 × 10²¹ V/m² where it is small."]}, "run_times": {"this_property": ["r²SCAN single point with electric field gradients, 2 runs (6 atoms): 13 s (1,760 k-points) and 21 s (3,456 k-points) on 16 vCPUs (Intel Xeon).", "r²SCAN single point (6 atoms, 750 k-points): 28 s on 4 vCPUs (Intel Xeon).", "Together these used 11 vCPU-minutes."]}}